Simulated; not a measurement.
{"material": "In(101) on CaWO₄(112) (scheelite structure)", "family": "metal films on oxides and halides", "design": {"metal": "In(101)", "substrate": "CaWO4(112)"}, "interface": "In(101) on CaWO₄(112) (scheelite structure)", "metal_structure": "body-centred tetragonal", "model": "A clean film on a clean face, at 0 K. It is strained to a common cell with at least six of its atoms to a layer, and never to a smaller one or a multiple of that, even where the two lattices match, so it usually meets the face at many different sites. The work of adhesion is the work to part them, or twice the metal's surface energy if that is less. The contact angle follows from it by the Young–Dupré equation.", "method": "r²SCAN+rVV10 with PAW at 450 eV, in the DFT code. The learned potential PET-MAD searched for the face's reconstruction and the film's placing, and DFT relaxed the lowest that it found, with the ceramic's lower half held and the film's outer layers rigid. There is no dipole correction. Each material's crystal and surface energy, and an insulator's band edges, were calculated once beforehand, and aren't among this design's timed runs.", "check_against_measurements": {"summary": "The work of adhesion was compared with published wetting, mostly read at second hand (Harding 1970, Ogino 1973, Li 1992, Gladkikh 2015, and others). Nearly all is of liquid drops, whose works were divided by 0.78, the median ratio of the liquids' measured tensions to the calculated surface energies. On 46 pairs, changes were 0.73 J/m² off, against 0.84 for predicting none, but changes of substrate alone were no better than predicting none, and Fe, Co and Ni on silica came out about 1 J/m² too low. So the least change is supported only for a change of metal. A single contact angle, fitted to all pairs, does better, at 0.60. Pairs that reacted in the laboratory were left out, though some are allowed here, such as Ti on MgO. The angle was not scored, and the height and the barrier are unchecked. Three pairs that were found later, on Y₂O₃ and BaTiO₃, were missed by 0.4 to 0.6 J/m², and leave those figures nearly as they are. Only 16 of the listed crystals were compared, so the rest are unchecked, as are films of Sb, Bi and compounds.", "properties": {"work of adhesion": {"bar": "missed, with an error in a change of 0.73 J/m² where at most 0.45 was allowed, and 73% of signs right where 80% were needed", "least_change_taken_as_resolved": "0.8 J/m²"}}, "failed": {"a work of adhesion's change between two substrates": "an error in a change of 0.68 J/m², against a bar of 0.45 and 0.60 for predicting no change"}}, "warnings": ["There is no Hubbard U, and no spin unless the metal is a magnet, so electrons that pass to the oxide's cations are poorly described."], "caution": "Some of these results are doubtful; see the notes after them.", "work_of_adhesion_J_per_m2": 0.39, "work_to_part_J_per_m2": 0.39, "work_to_part_before_sides_relax_J_per_m2": 0.47, "work_to_part_by_PET_MAD_J_per_m2": 0.2, "given_back_as_sides_relax_J_per_m2": {"film": 0.04, "ceramic": 0.04}, "contact_angle_degrees": 104, "metal_surface_energy_J_per_m2": 0.52, "ceramic_surface_energy_mean_of_both_faces_J_per_m2": 0.85, "first_layer_above_highest_ceramic_atom_angstrom": 1.94, "first_layer_to_nearest_ceramic_atom": {"In–O": {"least_angstrom": 2.38, "mean_angstrom": 3.17, "film_atoms": 10, "film_atoms_near_the_least": 3, "near_means_within_angstrom": 0.35}, "In–Ca": {"least_angstrom": 3.53, "mean_angstrom": 4.19, "film_atoms": 10, "film_atoms_near_the_least": 2, "near_means_within_angstrom": 0.35}, "In–W": {"least_angstrom": 3.96, "mean_angstrom": 4.28, "film_atoms": 10, "film_atoms_near_the_least": 6, "near_means_within_angstrom": 0.35}}, "in_the_top_angstrom_of_a_cell_of_the_bare_face": "2 O", "area_angstrom2": 99.3, "film_principal_strains": [0.0656, -0.0188], "angle_as_laid_between_film_shortest_in_plane_bond_and_face_shortest_repeat_degrees": 65.5, "k_mesh": [4, 2, 1], "electron_barrier_with_HSE06_edges_eV": 1.11, "ceramic_HSE06_gap_on_its_mesh_eV": 5.69, "barrier_range_over_the_middle_atoms_eV": 0.49, "barrier_definition": "The bulk's HSE06 conduction edge, lined up on the electrostatic potential at the slab's middle atoms, less the slab's r²SCAN+rVV10 Fermi level. The range is the span of those atoms' line-ups. That span is between single sites of a thin, relaxed slab, and isn't the mean's error. In 173 test designs the innermost atoms alone moved the mean by at most about 0.25 eV.", "bulk_HSE06_and_r2SCAN_edges_seconds_on_16_CPUs": 57, "crystals": ["CaWO₄ is indexed in I41/a, with a = 5.217 Å, c = 11.261 Å, as DFT relaxed it. It started from the Crystallography Open Database's entry 9009627, which PET-MAD relaxed first."], "structure_relaxed_by_PET_MAD": {"cell_angstrom": [[0.0, 6.731, 0.0], [-14.755, 0.0, 0.0], [0.0, 0.0, 30.672]], "elements": ["O", "O", "O", "O", "O", "O", "O", "O", "Ca", "Ca", "W", "W", "Ca", "Ca", "W", "W", "O", "O", "O", "O", "O", "O", "O", "O", "O", "O", "O", "O", "O", "O", "O", "O", "Ca", "Ca", "Ca", "Ca", "W", "W", "W", "W", "O", "O", "O", "O", "O", "O", "O", "O", "O", "O", "O", "O", "O", "O", "O", "O", "Ca", "Ca", "Ca", "Ca", "W", "W", "W", "W", "O", "O", "O", "O", "O", "O", "O", "O", "In", "In", "In", "In", "In", "In", "In", "In", "In", "In", "In", "In", "In", "In", "In", "In", "In", "In", "In", "In", "In", "In", "In", "In", "In", "In", "In", "In", "In", "In", "In", "In", "In", "In", "In", "In", "In", "In", "In", "In"], "positions_angstrom": [[-1.74, 5.876, 5.5], [-9.117, 5.876, 5.5], [-1.425, 2.145, 6.403], [-8.802, 2.145, 6.403], [-7.004, 4.365, 6.609], [-14.381, 4.365, 6.609], [-5.85, 1.758, 6.784], [-13.227, 1.758, 6.784], [-3.603, 2.586, 7.294], [-10.98, 2.586, 7.294], [-14.706, 2.727, 7.193], [-7.329, 2.727, 7.193], [-5.668, 6.169, 7.32], [-13.045, 6.169, 7.32], [-1.892, 6.065, 7.193], [-9.269, 6.065, 7.193], [-3.421, 0.295, 7.413], [-10.798, 0.295, 7.413], [-2.31, 4.451, 7.883], [-9.688, 4.451, 7.883], [-0.388, 0.026, 7.971], [-7.765, 0.026, 7.971], [-5.164, 4.043, 8.538], [-12.541, 4.043, 8.538], [-0.259, 2.728, 8.974], [-7.637, 2.728, 8.974], [-5.17, 0.037, 9.501], [-12.547, 0.037, 9.501], [-3.374, 2.286, 9.596], [-10.751, 2.286, 9.596], [-2.223, 6.41, 10.017], [-9.6, 6.41, 10.017], [-1.844, 4.033, 10.288], [-9.222, 4.033, 10.288], [0.0, 0.667, 10.288], [-7.377, 0.667, 10.288], [-5.533, 4.033, 10.288], [-12.91, 4.033, 10.288], [-3.689, 0.667, 10.288], [-11.066, 0.667, 10.288], [-6.967, 5.04, 10.642], [-14.343, 5.041, 10.631], [-5.866, 2.443, 11.046], [-13.243, 2.442, 11.042], [-4.074, 4.637, 11.133], [-11.442, 4.637, 11.121], [-1.523, 1.999, 11.646], [-8.904, 2.006, 11.669], [-4.044, 0.656, 12.048], [-11.426, 0.66, 12.046], [-1.43, 4.73, 12.633], [-8.809, 4.707, 12.642], [-6.907, 0.258, 12.802], [-14.27, 0.256, 12.82], [-5.819, 4.438, 13.356], [-13.187, 4.439, 13.323], [-5.55, 2.121, 13.35], [-12.956, 2.132, 13.336], [-3.572, 5.318, 13.312], [-10.954, 5.319, 13.276], [-1.86, 2.003, 13.41], [-9.254, 2.01, 13.427], [-14.717, 5.381, 13.464], [-7.345, 5.387, 13.456], [-3.336, 2.982, 13.768], [-10.732, 2.983, 13.779], [-2.182, 0.366, 14.017], [-9.596, 0.38, 14.012], [-0.403, 2.612, 14.221], [-7.789, 2.592, 14.276], [-7.645, 5.54, 15.175], [-0.224, 5.499, 15.194], [-10.525, 9.209, 17.308], [-4.732, 7.61, 16.849], [-7.402, 9.359, 16.898], [-11.282, 12.287, 17.228], [-13.417, 7.882, 17.248], [-2.379, 10.075, 17.368], [-5.115, 11.32, 16.998], [-8.339, 6.445, 17.222], [-14.176, 10.945, 17.18], [-1.679, 6.961, 17.138], [-12.957, 9.404, 19.952], [-7.139, 8.602, 19.928], [-10.002, 10.919, 19.884], [-13.069, 5.97, 19.876], [-1.268, 8.49, 19.9], [-4.248, 10.252, 19.9], [-7.005, 11.927, 19.704], [-10.166, 7.476, 19.911], [-1.376, 11.935, 19.802], [-4.239, 6.936, 19.808], [-12.109, 7.685, 22.473], [-6.207, 7.012, 22.473], [-9.158, 9.031, 22.473], [-12.109, 11.05, 22.473], [-0.306, 6.339, 22.473], [-3.256, 8.358, 22.473], [-6.207, 10.377, 22.473], [-9.158, 12.397, 22.473], [-0.306, 9.704, 22.473], [-3.256, 11.724, 22.473], [-11.221, 9.43, 25.172], [-5.319, 8.757, 25.172], [-8.27, 10.776, 25.172], [-11.221, 6.064, 25.172], [-14.172, 8.084, 25.172], [-2.368, 10.103, 25.172], [-5.319, 12.122, 25.172], [-8.27, 7.41, 25.172], [-14.172, 11.449, 25.172], [-2.368, 6.737, 25.172]]}, "structure_relaxed_by_DFT": {"cell_angstrom": [[0.0, 6.731, 0.0], [-14.755, 0.0, 0.0], [0.0, 0.0, 30.672]], "elements": ["O", "O", "O", "O", "O", "O", "O", "O", "Ca", "Ca", "W", "W", "Ca", "Ca", "W", "W", "O", "O", "O", "O", "O", "O", "O", "O", "O", "O", "O", "O", "O", "O", "O", "O", "Ca", "Ca", "Ca", "Ca", "W", "W", "W", "W", "O", "O", "O", "O", "O", "O", "O", "O", "O", "O", "O", "O", "O", "O", "O", "O", "Ca", "Ca", "Ca", "Ca", "W", "W", "W", "W", "O", "O", "O", "O", "O", "O", "O", "O", "In", "In", "In", "In", "In", "In", "In", "In", "In", "In", "In", "In", "In", "In", "In", "In", "In", "In", "In", "In", "In", "In", "In", "In", "In", "In", "In", "In", "In", "In", "In", "In", "In", "In", "In", "In", "In", "In", "In", "In"], "positions_angstrom": [[-1.74, 5.876, 5.5], [-9.117, 5.876, 5.5], [-1.425, 2.145, 6.403], [-8.802, 2.145, 6.403], [-7.004, 4.365, 6.609], [-14.381, 4.365, 6.609], [-5.85, 1.758, 6.784], [-13.227, 1.758, 6.784], [-3.603, 2.586, 7.294], [-10.98, 2.586, 7.294], [-14.706, 2.727, 7.193], [-7.329, 2.727, 7.193], [-5.668, 6.169, 7.32], [-13.045, 6.169, 7.32], [-1.892, 6.065, 7.193], [-9.269, 6.065, 7.193], [-3.421, 0.295, 7.413], [-10.798, 0.295, 7.413], [-2.31, 4.451, 7.883], [-9.688, 4.451, 7.883], [-0.388, 0.026, 7.971], [-7.765, 0.026, 7.971], [-5.164, 4.043, 8.538], [-12.541, 4.043, 8.538], [-0.259, 2.728, 8.974], [-7.637, 2.728, 8.974], [-5.17, 0.037, 9.501], [-12.547, 0.037, 9.501], [-3.374, 2.286, 9.596], [-10.751, 2.286, 9.596], [-2.223, 6.41, 10.017], [-9.6, 6.41, 10.017], [-1.844, 4.033, 10.288], [-9.222, 4.033, 10.288], [0.0, 0.667, 10.288], [-7.377, 0.667, 10.288], [-5.533, 4.033, 10.288], [-12.91, 4.033, 10.288], [-3.689, 0.667, 10.288], [-11.066, 0.667, 10.288], [-6.987, 5.032, 10.594], [-14.364, 5.031, 10.586], [-5.838, 2.418, 10.993], [-13.213, 2.419, 10.996], [-4.067, 4.671, 11.091], [-11.438, 4.673, 11.082], [-1.549, 1.987, 11.559], [-8.931, 1.98, 11.58], [-4.032, 0.665, 12.042], [-11.412, 0.668, 12.041], [-1.474, 4.706, 12.57], [-8.852, 4.674, 12.565], [-6.933, 0.254, 12.71], [-14.273, 0.25, 12.704], [-5.83, 4.401, 13.176], [-13.195, 4.406, 13.159], [-5.57, 2.092, 13.356], [-12.968, 2.105, 13.351], [-3.582, 5.296, 13.34], [-10.957, 5.279, 13.319], [-1.866, 1.996, 13.335], [-9.261, 1.98, 13.353], [-14.719, 5.363, 13.345], [-7.355, 5.356, 13.342], [-3.348, 2.956, 13.718], [-10.739, 2.946, 13.732], [-2.126, 0.347, 13.931], [-9.555, 0.342, 13.945], [-0.411, 2.629, 14.129], [-7.802, 2.594, 14.184], [-7.59, 5.474, 15.059], [-0.139, 5.509, 15.07], [-10.604, 9.3, 17.072], [-4.725, 7.668, 16.588], [-7.455, 9.416, 16.838], [-11.196, 12.503, 17.061], [-13.551, 7.914, 17.093], [-2.326, 10.312, 17.144], [-5.15, 11.383, 17.037], [-8.229, 6.426, 17.149], [-14.088, 11.051, 17.11], [-1.753, 7.09, 17.012], [-13.045, 9.422, 19.744], [-7.286, 8.444, 19.752], [-10.182, 10.924, 19.677], [-13.2, 5.995, 19.654], [-1.381, 8.666, 19.654], [-4.325, 10.102, 19.697], [-7.158, 11.739, 19.621], [-10.31, 7.513, 19.654], [-1.551, 12.093, 19.616], [-4.388, 6.893, 19.536], [-12.066, 7.668, 22.224], [-6.164, 6.995, 22.224], [-9.115, 9.014, 22.224], [-12.066, 11.034, 22.224], [-0.262, 6.322, 22.224], [-3.213, 8.341, 22.224], [-6.164, 10.361, 22.224], [-9.115, 12.38, 22.224], [-0.262, 9.688, 22.224], [-3.213, 11.707, 22.224], [-11.178, 9.413, 24.923], [-5.276, 8.74, 24.923], [-8.227, 10.759, 24.923], [-11.178, 6.047, 24.923], [-14.128, 8.067, 24.923], [-2.325, 10.086, 24.923], [-5.276, 12.106, 24.923], [-8.227, 7.394, 24.923], [-14.128, 11.432, 24.923], [-2.325, 6.721, 24.923]]}, "notes_on_the_results": {"warnings": ["The first layer's atoms have moved sideways against one another by 0.6 Å in rms, so that layer has turned or rearranged under the rest of the film, and the results are for that structure. In PET-MAD this placing takes 0.20 J/m² to part, against a median of 0.19 for all 16."]}, "run_times": ["search of a film's placings with PET-MAD (112 atoms): 109 s on 16 vCPUs (AMD EPYC).", "r²SCAN+rVV10 relaxation of a slab, 5 runs (40 to 112 atoms): 36 to 372 s each on 16 vCPUs (AMD EPYC).", "r²SCAN+rVV10 levels of a slab (112 atoms): 95 s on 16 vCPUs (AMD EPYC)."]}